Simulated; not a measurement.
{"formula": "BaZn3Sb3", "space_group": "P6_3/m", "property": "Bader charges", "method": {"name": "r²SCAN+rVV10, with Bader's analysis of the density", "program": "our DFT code", "known_error": "In our tests on over 100 crystals, our DFT code's and VASP's mean charges of an element differed by 0.01 e in the median, and by about 0.3 e at most, in perchlorates, where our DFT code's match a calculation with all the electrons."}, "notes": ["A Bader charge is not an oxidation state: in a salt it's usually smaller, and in an alloy it also counts how the atoms share the space.", "Our own script averages the atoms' charges, and gives any maximum of the density on a bond between two like atoms of a non-metal or metalloid to those atoms.", "Electrons between the atoms, as in an electride, count as an atom's unless the density has a maximum there.", "The values leave out spin–orbit coupling."], "values": {"mean_charges_e": {"Ba": 1.3, "Zn": 0.22, "Sb": -0.65}, "mean_basin_volumes_Å3": {"Ba": 26.8, "Zn": 18.8, "Sb": 38.0}}, "structure": {"cell": {"a": 10.4, "c": 4.574}, "sites": [["Ba", "2c", "1/3", "2/3", 0.25], ["Zn", "6h", 0.4044, 0.0625, 0.25], ["Sb", "6h", 0.3975, 0.3144, 0.25]], "relaxed_in": "r²SCAN+rVV10", "starting_structure": "a calculated one from the Alexandria database"}, "ground_state": {"method": "r²SCAN+rVV10", "program": "our DFT code", "energy_above_hull_meV_per_atom": 103, "magnetic_order": "none"}, "notes_on_the_results": {"notes": ["The basins leave out 8% of the cell, where the density is under 0.001 electrons per bohr³."]}, "run_times": {"this_property": ["Our DFT code, r²SCAN+rVV10 single point with Bader charges (14 atoms, 275 k-points): 18 s on 16 vCPUs (Intel Xeon)."]}}